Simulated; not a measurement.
{"formula": "MgHfPtZn", "space_group": "F-43m", "property": "band gap", "method": {"name": "HSE06, without phonons or spin–orbit coupling", "program": "dft", "known_error": "In our tests HSE06 closed several narrow gaps, of up to 0.3 eV, and an optical one of 0.75 eV. A zero can also be false where the real crystal has a lower symmetry."}, "structure": {"cell": {"a": 6.463}, "sites": [["Mg", "4a", 0, 0, 0], ["Hf", "4b", 0.5, 0.5, 0.5], ["Pt", "4c", 0.25, 0.25, 0.25], ["Zn", "4d", 0.75, 0.75, 0.75]], "relaxed_in": "r²SCAN", "starting_structure": "a calculated one from the Open Quantum Materials Database"}, "values": {"band_gap_eV": 0.0, "band_gap_with_spin_orbit_eV": null}, "ground_state": {"method": "r²SCAN", "program": "dft", "energy_above_hull_meV_per_atom": 26, "band_gap_eV": 0.0, "band_gap_with_spin_orbit_eV": 0.0, "magnetic_order": "none"}, "notes_on_the_results": {"notes": ["HSE06 with spin–orbit coupling wasn't run, since so plain a metal would have no gap with it either."]}, "run_times": {"this_property": ["HSE06 single point with band energies (4 atoms, 6×6×6 k-mesh, bands at 2 k-points): 12 s on 16 vCPUs (AMD EPYC)."]}}